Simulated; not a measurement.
{"formula": "SrFe2As2", "space_group": "I4/mmm", "property": "the optical frequencies, with the atoms that move in each", "method": {"name": "lattice dynamics at Γ, starting from the crystal as relaxed in revPBE+D3", "program": "our DFT code", "run_in": "revPBE+D3", "as_run": ["Our DFT code calculated the vibrations at Γ by perturbation theory in revPBE+D3, for the relaxed crystal, in its magnetic order and averaged over that order's domains."], "in_general": "The harmonic frequencies at the zone centre of the primitive cell are calculated in the ground state's own method and magnetic order, for a metal or an insulator. They leave out the longitudinal shift, anharmonicity and the rest of the zone, so they can't show that a crystal is stable. Against 15 or more crystals' measurements, r²SCAN's and HSE06's highest frequency was typically 2 or 3% off, more if soft. Our DFT code gives the force constants, or VASP the forces on displaced atoms, from which our own scripts take them. The scripts impose the crystal's symmetry and the acoustic sum rule, and find the modes."}, "notes": ["Our DFT code calculated the vibrations at Γ by perturbation theory in revPBE+D3, for the relaxed crystal, in its magnetic order and averaged over that order's domains."], "values": {"lowest_optical_vibration_at_Γ_in_cm⁻¹": 126, "highest_vibration_at_Γ_without_the_longitudinal_shift_in_cm⁻¹": 303}, "structure": {"cell": {"a": 3.88, "c": 11.8}, "sites": [["Sr", "2a", 0, 0, 0], ["Fe", "4d", 0, 0.5, 0.25], ["As", "4e", 0, 0, 0.3613]], "relaxed_in": "revPBE+D3", "starting_structure": "a measured one from the Crystallography Open Database"}, "notes_on_the_results": {"notes": ["Optical vibrations at Γ in cm⁻¹, each with the element that has the largest share of its kinetic energy: 126 (×2, 74% Sr), 129 (75% Sr), 130 (×2, 72% As), 194 (100% As), 235 (100% Fe), 280 (59% Fe), 282 (×2, 53% Fe), 303 (×2, 72% Fe).", "Each element's frequency in cm⁻¹, if one of its atoms moved in every primitive cell, all in step, with the other atoms held, as a root mean square over sites and directions: Sr 111, Fe 236 and As 194. That leaves out the forces between an atom and its own copies, the nearest 3.9 Å away, so an atom that moved alone could be far faster. The root mean square of all the frequencies at Γ, with the three acoustic ones as zero, is 199 cm⁻¹."]}, "run_times": {"this_calculation": ["Our DFT code, revPBE+D3 DFPT Γ-point phonons with their ground state (10 atoms, 504 k-points, spin-polarised): 47 min on 16 vCPUs (Intel Xeon)."]}}